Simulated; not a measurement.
{"formula": "Ag2CdSnTe2Se2", "space_group": "Fmm2", "property": "surface energy and work function", "of": {"face": "(1 1 1)", "terminations": ["half a plane of Se, with Ag at 0.72 Å beneath it as cut", "half a plane of Se, with Cd at 0.80 Å beneath it as cut"]}, "method": {"name": "r²SCAN+rVV10 on a slab", "program": "dft"}, "notes": ["The cut leaves half of one plane on each side, and a face that ends in a whole plane can have very different values.", "The slab's two sides differ, so its energy and stress are their means, and any pair of numbers is in the order of the terminations.", "The slab is bare and stoichiometric. A learned potential (PET-OMat) chose its cut and starting positions, from which r²SCAN+rVV10 relaxed it, with its middle held.", "The values leave out spin–orbit coupling.", "The remaining notes are on the crystal's structure and ground state.", "r²SCAN+rVV10 puts Cu's and Ag's filled d levels too high, so such a compound's gap is typically 0.6 to 1.1 eV too narrow, and can close."], "caution": "Some of these results are doubtful; see the notes after them.", "values": {"mean_surface_energy_J_per_m2": null, "work_function_eV": null}, "structure": {"cell": {"a": 8.651, "b": 8.917, "c": 12.577}, "sites": [["Ag", "8b", 0.25, 0.25, 0], ["Cd", "4a", 0, 0, 0.227], ["Sn", "4a", 0, 0, 0.733], ["Te", "8c", 0, 0.2483, 0.8635], ["Se", "8d", 0.2396, 0, 0.6099]], "relaxed_in": "r²SCAN+rVV10", "starting_structure": "a calculated one from the Open Quantum Materials Database", "slab": {"atoms": 48, "thickness_A": 16.7, "surface_cell": {"a": 7.63, "b": 11.74, "gamma": 103.4}}}, "ground_state": {"method": "r²SCAN+rVV10", "program": "dft", "energy_above_hull_meV_per_atom": 49, "magnetic_order": "none"}, "notes_on_the_results": {"notes": ["More than 3.5 Å below the face, neighbouring atoms move 0.7 Å against each other as the slab relaxes, so it may no longer be a piece of this crystal. So its figures are unreliable, and none is given as a value.", "The cut breaks 2.3 Ag–Se (2.62 Å), 2.3 Ag–Te (2.76 Å), 2.3 Cd–Te (2.83 Å), 1.1 Cd–Se (2.69 Å) and 1.1 Sn–Se (2.59 Å) bonds per nm², for the two new faces together."], "on_the_method": {"known_error": "None applies, since it gives no value."}}, "run_times": {"this_property": ["The learned potential PET-OMat, first guess at the structure, which DFT may not use (8 atoms): 15 s on 4 vCPUs (AMD EPYC).", "The learned potential PET-OMat, screening and relaxations of candidate slabs, 3 runs (at most 112 atoms): from 30 s (1 face) to 2.9 min (13 faces) on 16 vCPUs, summing to 4.3 min.", "r²SCAN+rVV10 relaxation in a fixed cell, 5 runs (cell with vacuum): from 31 s (16 atoms, 36 k-points, 5 steps) to 8.1 min (48 atoms, 20 k-points, 10 steps) on 16 vCPUs (AMD EPYC), summing to 20 min.", "r²SCAN+rVV10 single point, 8 runs: from 42 s (8 atoms, 891 k-points) to 3.3 min (48 atoms, 40 k-points, cell with vacuum) on 16 vCPUs (AMD EPYC), summing to 15 min.", "r²SCAN+rVV10 single point with band energies, 3 runs (cell with vacuum): from 37 s (16 atoms, 81 k-points, bands at 20 k-points) to 4.9 min (48 atoms, 40 k-points, bands at 17 k-points) on 16 vCPUs (AMD EPYC), summing to 8.7 min.", "Together these used 13 vCPU-hours.", "These runs were for 5 cuts of its faces together."]}}